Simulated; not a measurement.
{"formula": "ZnO", "space_group": "P6_3mc", "property": "sound speeds, the Debye temperature, and rough estimates of the thermal conductivity", "method": {"name": "Christoffel's equation for sound, starting from the crystal as relaxed in BLYP", "program": "dft", "run_in": "BLYP", "by_quantity": ["Debye temperature, longitudinal speed of sound, transverse speed of sound: BLYP, from the elastic constants"], "in_general": "The elastic constants, from strained cells in the ground state's own method, give the speeds and the Debye temperature. Cahill's model gives the conductivity of a glass, and Slack's formula a rough one for the crystal, with no scattering calculated and the anharmonicity guessed from Poisson's ratio. In our test on 51 measured crystals, with r²SCAN's elastic constants, Slack's was typically off by a factor of 2.6, either way. The ground state's own program gives the stresses. Our own scripts fit the elastic constants to them, and apply the published formulas."}, "values": {"longitudinal_sound_speed_of_a_polycrystal_in_km/s": 5.83, "shear_sound_speed_of_a_polycrystal_in_km/s": 2.93, "Debye_mean_of_the_sound_speeds_in_km/s": 3.28, "highest_sound_speed_in_any_direction_in_km/s": 6.11, "lowest_sound_speed_in_any_direction_in_km/s": 2.75, "acoustic_impedance_of_a_polycrystal_in_MRayl": 30.9, "Debye_temperature_from_the_elastic_constants_in_K": 418, "least_lattice_thermal_conductivity_at_300_K_by_Cahill's_model_in_W/(m_K)": 1.03, "lattice_thermal_conductivity_at_300_K_by_Slack's_formula_in_W/(m_K)": 7.1}, "structure": {"cell": {"a": 3.312, "c": 5.358}, "sites": [["Zn", "2b", "1/3", "2/3", 0], ["O", "2b", "1/3", "2/3", 0.3785]], "relaxed_in": "BLYP", "starting_structure": "a measured one from the Crystallography Open Database"}, "notes_on_the_results": {"notes": ["Sound, from the elastic constants by the DFT code's BLYP: in a polycrystal 5.83 km/s lengthwise and 2.93 in shear, from a bulk modulus of 120 GPa, a shear modulus of 45.5 GPa and a density of 5.31 g/cm³. Its acoustic impedance is 30.9 MRayl.", "The three waves' speeds in km/s are 5.90, 2.91 and 2.75 along a; 6.11, 2.75 and 2.75 along c. Over all directions they range from 2.75 to 6.11.", "Debye temperature: 418 K, from a mean speed of 3.28 km/s, which is over the single crystal's directions and weights the slowest waves most.", "Cahill's model gives 1.03 W/(m K) at 300 K for the conductivity that its lattice would have as a glass, which is roughly the least that it could have.", "Slack's formula gives 7.1 W/(m K) at 300 K, for 4 atoms in the primitive cell and a Grüneisen parameter of 1.99, which is only guessed from Poisson's ratio, 0.33. No scattering of phonons was calculated."]}, "run_times": {"this_calculation": ["BLYP relaxation in a fixed cell for the elastic constants, 4 runs (4 atoms, 1,176 k-points): from 13 s to 37 s (both of those: 3 steps) on 4 vCPUs (Intel Xeon), summing to 1.7 min."]}}